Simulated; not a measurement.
{"formula": "Sr2(CN2)Cl2", "space_group": "C2/m", "property": "point defect", "of": {"defect": "O on Cl's site"}, "method": {"name": "HSE06 supercell at one k-point, with the atoms held where r²SCAN left them after a search in PBEsol, and corrected for its size", "program": "VASP 6.6.1, with our DFT code for the band gap and the permittivities, and pydefect 0.10.1 for the correction"}, "notes": ["Charges from +1 to −1 were calculated, in a supercell of 56 atoms whose images lie 11.2 Å apart. There, at one mean-value k-point, away from Γ, VASP relaxed ten defect structures with PBEsol, and then, with r²SCAN, the best at each charge that the defect held. A relaxation stops, often at its first step in the second functional, once it is predicted to gain under 4 meV more in the first or 8 meV in the second, and that gain is counted. One that runs out of steps may have up to 50 meV left. The size correction (after Kumagai and Oba) uses a static permittivity of 6.3 to 7.9 by axis.", "The remaining notes are on the crystal's structure and ground state.", "The gap in r²SCAN is typically 20 to 30% too narrow, by our tests."], "caution": "Some of these results are doubtful; see the notes after them.", "values": {"host_band_gap_eV": 5.46, "stable_charges": [1, 0, -1], "transition_levels": [{"charges": "+1/0", "above_valence_band_eV": 0.68, "below_conduction_band_eV": 4.78}, {"charges": "0/-1", "above_valence_band_eV": 1.4, "below_conduction_band_eV": 4.06}]}, "structure": {"cell": {"a": 9.655, "b": 4.267, "c": 7.275, "beta": 97.98}, "sites": [["Sr", "4i", 0.3179, 0, 0.2284], ["C", "2a", 0, 0, 0], ["N", "4i", 0.1151, 0, 0.946], ["Cl", "4i", 0.37, 0, 0.6488]], "relaxed_in": "r²SCAN", "starting_structure": "a measured one from the Crystallography Open Database"}, "ground_state": {"method": "r²SCAN", "program": "our DFT code", "energy_above_hull_meV_per_atom": 0, "magnetic_order": "none"}, "notes_on_the_results": {"notes": ["VASP then ran HSE06 on three of the defect's structures and on the perfect cell, with the atoms held. Those are the states that were stable in r²SCAN or might become so, and the hybrid hasn't tested any other charge. The valence-band top is the perfect cell's highest level, moved by r²SCAN's step from its k-point to the true top, and the gap of 5.5 eV is HSE06's by our DFT code.", "As the Fermi level rises through the gap, the defect's charge goes from +1 to 0, then −1. (+1/0) lies 0.68 eV above the valence-band top and 4.78 eV below the conduction-band bottom. (0/−1) lies 1.40 eV above the valence-band top and 4.06 eV below the conduction-band bottom.", "Counting from the valence-band top, the study from r²SCAN's energies, in the same gap, has (+1/0) at 0.40 eV; (0/−1) at 1.27 eV.", "At a charge of −1, it has 4 Sr at 2.52 to 2.59 Å, 5 N at 3.43 to 3.81 Å, 2 C at 3.57 Å and 3 Cl at 3.61 Å, where Cl had 4 Sr at 3.02 Å, 2 C at 3.43 Å, 5 N at 3.49 to 3.66 Å and 3 Cl at 3.53 to 3.64 Å. At a charge of 0, with one unpaired electron and 96% of the atoms' spin on one O, it has 3 Sr at 2.67 to 2.92 Å, 5 N at 3.23 to 3.63 Å, 2 C at 3.27 Å and 2 Cl at 3.66 Å, where Cl had 4 Sr at 3.02 Å, 2 C at 3.43 Å, 5 N at 3.49 to 3.66 Å and 3 Cl at 3.53 to 3.64 Å (of which 1 Sr is now 3.43 Å away and 1 Cl is now 3.76 Å away), and lies 0.4 Å off the site. At a charge of +1, it has 1 Cl at 1.67 Å and 2 Sr at 2.53 to 2.57 Å, where Cl had 4 Sr at 3.02 Å, 2 C at 3.43 Å, 5 N at 3.49 to 3.66 Å and 3 Cl at 3.53 to 3.64 Å (of which 2 Sr are now 4.84 Å away, 2 C are now 4.33 Å away, 5 N are now 3.96 to 5.52 Å away and 2 Cl are now 4.19 Å away), and lies 2.0 Å off the site.", "At a charge of +1 it has moved so far that it is really an interstitial beside a vacancy. Only the nearest neighbours are listed, so longer bonds may be left out.", "In the study in r²SCAN, the last hole at a charge of +1 is bound hardly more deeply, if at all, than one that traps itself in the perfect crystal, which gains 0.67 eV with its self-interaction avoided. So it may belong or pass to the host, and that charge may not be stable. HSE06 often makes so wide a gap too narrow, by a few tenths of an eV or, in the widest, by over 2 eV, so levels may lie further from one edge or both than is given, and one just inside the true gap may be missed."], "on_the_method": {"known_error": "Only two deep acceptors' levels were checked, which were 0.06 and 0.13 eV deeper than measured."}}, "run_times": {"this_property": ["Our DFT code, r²SCAN single point (7 atoms, 72 k-points): 5 s on 4 vCPUs (AMD EPYC).", "Our DFT code, HSE06 single point with band energies (7 atoms, 36 k-points, bands at 3 k-points): 30 s on 16 vCPUs (Intel Xeon).", "Our DFT code, r²SCAN single point with band energies (7 atoms, 162 k-points, bands at 4 k-points): 5 s on 4 vCPUs (AMD EPYC).", "Our DFT code, r²SCAN DFPT Γ-point phonons, permittivity and Born charges with their ground state (7 atoms, 72 k-points, further k-points of its own for the field's response): 8 s on 16 vCPUs (AMD EPYC).", "pydefect, finite-size charge corrections, 11 runs: 2 to 3 s each on 4 vCPUs, summing to 24 s.", "Its runs, timed or not, include those on the perfect crystal, and the semilocal search for the defect's structures."]}}